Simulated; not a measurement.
{"material": "amorphous Ge₃₆Se₃₂Te₃₂", "nominal_atomic_percent": {"Ge": 36.0, "Se": 32.0, "Te": 32.0}, "how_its_cells_were_made": "A learned potential (a NEP) cooled 6 melts of about 100 atoms (starting temperature 1200 K) at 0.7 K/ps, under 0.3 GPa, and another, PET-MAD, annealed them. VASP, in r²SCAN+rVV10 without spin, then relaxed each glass's atoms and volume at 0 K. The melts were cooled under a load, which was chosen to bring six trial glasses near their measured densities. So fast a quench leaves more disorder than a real glass has, and the composition may really crystallise or unmix.", "cells": 6, "density": {"method": "The volume that VASP's r²SCAN+rVV10 gave after the learned potential's quench.", "known_error": "It was about 4% under the measured density in 32 chalcogenide glasses and films.", "g_per_cm3": 4.83}, "thermal_conductivity": {"method": "Calculated by the harmonic theory of Allen and Feldman, in r²SCAN+rVV10 without spin, by our plane-wave PAW DFT code. That relaxed each cell's atoms again at its volume, to 0.003 eV/Å, and found its force constants by perturbation theory, at 300 eV and Γ. They were interpolated to 4×4×4 wavevectors, with the long-ranged forces of the Born charges. A mode's diffusivity sums its couplings to the others by the heat flux, and we gave that sum's delta function a Gaussian's standard deviation of 0.34 to 0.35 meV, which is four spacings of the lower half of the modes. The modes have Bose–Einstein statistics, and the structure is frozen at every temperature. Anharmonicity, the long free paths of sound waves, any electrons' heat and a film's interfaces are left out.", "known_error": "It usually reads low, and it failed its check on changes. For about 35 chalcogenide glasses and films at room temperature, it gave a median of about 0.75 of the measured value, and 0.6 to 1.15 for eight in ten. Most bulk selenides read about 0.7, as did Ge₂Sb₂Te₅, the best-measured film, while one laboratory's films and two Te-rich glasses mostly read high. It followed the changes among bulk Ge–Ga–Se glasses, but among like tellurides it did worse than assuming none. Other temperatures are unchecked, and many such glasses soften or crystallise below 600 K.", "numerical_tests": "In tests on about ten chalcogenide cells, another k-point moved the value at 300 K by up to 4%, and the recommended 500 eV by about 1% at most. Leaving out the Born charges' forces lowered it by 2 to 6%. VASP's force constants, with our own sum, gave 7% more in one cell. Twice the atoms moved GeSe₂'s by −1 ± 3%.", "cautions": ["Some of these results are doubtful; see the notes after them."], "at_300_k_w_per_m_k": 0.141, "its_standard_error_over_the_cells": 0.002, "by_cell_at_300_k_w_per_m_k": {"1": 0.134, "2": 0.144, "3": 0.146, "4": 0.143, "5": 0.142, "6": 0.139}, "thermal_diffusivity_at_300_k_mm2_per_s": 0.113, "by_temperature_w_per_m_k": {"100 K": 0.13, "150 K": 0.137, "200 K": 0.139, "250 K": 0.141, "300 K": 0.141, "400 K": 0.142, "500 K": 0.143, "600 K": 0.143}, "notes_on_the_results": {"cautions": ["In cell 3, some interpolated modes away from Γ are imaginary, and are left out."]}}, "minimum_thermal_conductivity": {"method": "Cahill and Pohl's formula, for comparison, with the speeds of sound from Voigt's averages of VASP's r²SCAN+rVV10 elastic constants. For those a learned potential proposed how the ions follow a strain.", "known_error": "It reads high. For about 35 chalcogenides, the value at 300 K was a median 1.3 times the measured one, and 1.1 to 2.1 for eight in ten. Such cells' Young's moduli average about 14% under the measured ones, so the speeds are probably a little low.", "longitudinal_and_transverse_speeds_km_per_s": [2.26, 1.24], "at_300_k_w_per_m_k": 0.26, "at_high_temperature_w_per_m_k": 0.26}, "thermodynamics": {"method": "Our harmonic sums over the same r²SCAN+rVV10 modes of our DFT code, at constant volume.", "known_error": "They weren't checked against measurements. They leave out anharmonicity, expansion, the glass transition and the configurational entropy.", "heat_capacity_j_per_g_k": {"100 K": 0.197, "150 K": 0.23, "200 K": 0.246, "250 K": 0.254, "300 K": 0.259, "400 K": 0.264, "500 K": 0.266, "600 K": 0.267}, "vibrational_entropy_at_300_k_j_per_k_and_mole_of_atoms": 43.2, "zero_point_energy_mev_per_atom": 24.4}, "vibrations": {"method": "Our sums over the same harmonic r²SCAN+rVV10 modes and Allen–Feldman diffusivities of our DFT code, with the cells pooled. A participation ratio is 1 where all atoms share a mode's energy equally.", "known_error": "They weren't checked against measurements. In four cells of various glasses, VASP's wavenumbers agreed within about 5 cm⁻¹ (root mean square). So small a cell describes the lowest band poorly, and overstates a localised mode's participation ratio.", "columns": ["per cent of the modes", "their mean diffusivity in mm²/s", "per cent of the conductivity at 300 K", "their mean participation ratio at Γ", "per cent of the infrared intensity at Γ, by the Born charges of every cell"], "by_wavenumber_per_cm": {"0 to 20": [2.6, 0.492, 11.8, 0.32, 0.3], "20 to 40": [9.4, 0.289, 24.9, 0.43, 1.7], "40 to 60": [12.2, 0.203, 22.6, 0.44, 2.7], "60 to 80": [13.2, 0.153, 18.4, 0.45, 4.0], "80 to 100": [10.7, 0.103, 10.0, 0.4, 4.6], "100 to 120": [6.0, 0.06, 3.3, 0.3, 3.4], "120 to 140": [4.7, 0.03, 1.3, 0.17, 5.9], "140 to 160": [5.3, 0.023, 1.1, 0.14, 6.3], "160 to 180": [5.5, 0.022, 1.0, 0.12, 7.7], "180 to 200": [5.4, 0.023, 1.1, 0.12, 9.2], "200 to 220": [5.1, 0.026, 1.1, 0.11, 12.2], "220 to 240": [5.9, 0.025, 1.2, 0.11, 12.7], "240 to 260": [4.9, 0.025, 1.0, 0.12, 12.9], "260 to 280": [3.9, 0.018, 0.6, 0.1, 6.8], "280 to 300": [4.2, 0.015, 0.5, 0.08, 7.2], "300 to 320": [1.2, 0.009, 0.1, 0.06, 2.1]}}, "dielectric_response": {"method": "Perturbation theory in r²SCAN+rVV10 by our DFT code, on one shifted k-point, with the ions' part from the harmonic modes at Γ. One soft mode can dominate that part in a cell, so these are medians over every cell.", "known_error": "These weren't checked against measurements, and defect levels in a quenched cell's gap can inflate them. In 99 chalcogenide cells the electronic constant was a median 6% above that of a method in VASP, and the static one 9%. In cells 2, 3, 4, 5 and 6, the program warned that the k-points may be too few for this response.", "electronic_dielectric_constant": 10.7, "static_dielectric_constant": 18.2, "mean_born_charges_e": {"Ge": 2.24, "Se": -1.65, "Te": -0.92}}, "run_times": ["r²SCAN+rVV10 relaxation, perturbation theory with a field and Allen–Feldman sums in our DFT code, 6 runs (100 atoms): 1,167 to 1,330 s each on 16 vCPUs (AMD EPYC)."]}